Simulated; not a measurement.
{"fragment": "cyclo[C(CH3)CH2CH2CHCH]", "formula": "C6H9", "face": "Rh(100)", "about": "Part of a network of reactions for the thermal atomic layer deposition of Rh on itself. The slab was cut from the crystal at rev-vdW-DF2's lattice (a = 3.811 Å), and is 7.6 Å thick, with its lowest 60% of atoms held. In rev-vdW-DF2 its surface energy is 14% above that of the lowest face that was tried, (111). In rev-vdW-DF2's tests of this slab with Cl, CO and an adatom, a finer k-mesh than the energies' moved an energy of adsorption by up to 0.01 eV (0.6%), a wider cell (where the site was the same) by 0.007 eV (0.4%), and more held layers by 0.02 eV (1.1%), where the percentages are of those energies' mean size.", "method": "Plane-wave PAW DFT. rev-vdW-DF2 made the structures and vibrations, from starts that learned potentials proposed, and r²SCAN+rVV10, optB88-vdW and RPBE are single points on those structures. optB88-vdW is close kin to rev-vdW-DF2, so their agreement shows little, and RPBE has no dispersion, so it binds large fragments too weakly. A star marks what is adsorbed. Each fragment is alone in its cell on a clean face, where a film that grows is crowded and rough. Energies are electronic, with no zero-point energy unless they say so. The slab is Rh80, with its lowest 48 atoms held, in a cell of 1.16 nm² by 25 Å, with a dipole correction. Its k-mesh is 2×2 shifted for structures and 3×3 for energies, which are extrapolated from a Gaussian smearing of 0.2 eV. Each energy had a search for lower electronic states. rev-vdW-DF2's also tested for a magnet, and the other methods have spin only where it found one. Free molecules and solids were relaxed in rev-vdW-DF2 too, in cells and meshes of their own, and each method has one cutoff for them and the slab. Atoms count as bonded within 1.22 times the sum of their covalent radii plus 0.1 Å, and hollows of different stacking aren't told apart. Wavenumbers are with the slab held still, so by the reduced mass the stretch of a bond to one of its atoms is too low, by up to about half where that atom is much the lighter.", "search": "The learned potential PET-MAD relaxed 112 starts, which were made by docking it at random sites. It then tried 96 changes to the lowest. Another learned potential relaxed 144 more starts. DFT relaxed 5 of the proposed structures.", "known_errors": ["Against 9 binding energies of H, O and small molecules on Ru, Rh and Ir, derived from measurements, the mean absolute error was 0.33 eV (29% of the mean size) in rev-vdW-DF2, 0.49 (43%) in r²SCAN+rVV10, 0.33 (29%) in optB88-vdW and 0.29 (25%) in RPBE. In rev-vdW-DF2, all of them were too strong. RPBE's error is mostly that of NH₃ and two alkanes, which it binds too weakly or not at all. In rev-vdW-DF2, 7 differences between them of over 0.2 eV (0.61 on average) were 25% off, and 100% had the right sign. So rev-vdW-DF2 missed our pass mark (0.2 eV and 25%, with differences under 50% off and 85% right in sign). Trends between faces are barely tested. No measured case had a halogen, a precursor or a large ligand, or was on Mo or a compound.", "A random 75 early fragments were searched again, about three times as hard and from another seed. In rev-vdW-DF2 that found a state over 0.1 eV lower (3% of a mean formation energy) in 6 of them, by at most 0.8 eV. The larger ones among them had had about 50 to 65 starts on PET-MAD, where later ones have 112."], "first_starts_that_became_something_else_on_PET-MAD": {"cyclo[C(CH3)CCHCH2CH2]* + H*": 5, "cyclo[C(CH3)CH2CH2CCH]* + H*": 2, "cyclo[C(CH)(CH3)CH2CH2CH]*": 1, "cyclo[C(CH3)CHCH2CHCH]* + H*": 1}, "formation_energy_eV": {"reaction": "6 CH4(g) → cyclo[C(CH3)CH2CH2CHCH]* + 7.5 H2(g)", "rev-vdW-DF2": 3.78, "r²SCAN+rVV10": 4.14, "optB88-vdW": 3.8, "RPBE": 6.11, "range": "2.33 eV, 52% of their mean size (0.36 eV without RPBE)", "signs": "agree"}, "in_rev-vdW-DF2": {"bonded": "C to 1 Rh (×3)", "bonds_to_the_slab_Å": {"C5–Rh(s)": [2.16], "C6–Rh(s)": [2.26], "C8–Rh(s)": [2.11]}, "own_bonds_Å": {"C1–C5": 1.5, "C5–C6": 1.43, "C6–C8": 1.46, "C8–C10": 1.53, "C5–C13": 1.52, "C10–C13": 1.54}, "bader_charge_e": -0.04, "bader_charges_e": {"C1": 0.02, "C5": -0.06, "C6": -0.1, "C8": -0.09, "C10": 0.02, "C13": 0.01}, "work_function_eV": {"clean": 5.37, "with_it": 4.42}, "d_band_centre_of_the_bonded_atoms_when_clean_eV": -1.69, "largest_move_of_a_slab_atom_Å": 0.18, "wavenumbers_cm-1": "66 70 89 165 192 212 221 305 345 399 508 583 694 748 799 816 871 885 913 934 982 992 1034 1074 1125 1129 1202 1213 1249 1287 1346 1367 1396 1404 1408 1426 2551 2639 2867 2913 2920 2935 2992 3002 3023", "poses_and_their_eV_above_it_on_the_structures_mesh": [["C to 1 Rh (×3)", 0.0], ["C to 1 Rh (×3); C to 2 Rh; H to 1 Rh", 0.15], ["C to 1 Rh (×3); H to 1 Rh", 0.17]], "structure_Å": "C1 0.00 0.00 2.91; H2 0.65 0.82 2.56; H3 -1.04 0.25 2.66; H4 0.09 -0.03 4.01; C5 0.42 -1.32 2.32; C6 -0.49 -2.41 2.11; H7 -1.57 -2.32 2.25; C8 0.19 -3.70 2.14; H9 -0.35 -4.56 2.55; C10 1.60 -3.44 2.69; H11 2.42 -3.95 2.11; H12 1.68 -3.86 3.70; C13 1.77 -1.90 2.71; H14 2.62 -1.55 2.07; H15 2.05 -1.54 3.72; Rh(s) 0.10 -1.39 0.18; Rh(s) 0.10 -4.10 0.07"}, "run_times": ["a search for a fragment's poses with the learned potential PET-MAD (95 atoms): 795 s on 16 vCPUs (Intel Xeon).", "relaxations with a learned potential, and not DFT (95 atoms): 28 s on one shared H100.", "rev-vdW-DF2 relaxation of a slab, 6 runs (80 to 95 atoms): 67 to 760 s each on 16 vCPUs (AMD EPYC, Intel Xeon).", "rev-vdW-DF2 single point on a slab, with a search for lower electronic states, 3 runs (80 to 95 atoms): 36 to 509 s each on 16 vCPUs (AMD EPYC).", "r²SCAN+rVV10 single point on a slab, with a search for lower electronic states, 2 runs (80 to 95 atoms): 157 to 246 s each on 16 vCPUs (AMD EPYC).", "optB88-vdW single point on a slab, with a search for lower electronic states, 2 runs (80 to 95 atoms): 129 to 130 s each on 16 vCPUs (Intel Xeon).", "RPBE single point on a slab, with a search for lower electronic states, 2 runs (80 to 95 atoms): 75 to 153 s each on 16 vCPUs (AMD EPYC, Intel Xeon).", "rev-vdW-DF2 force constants of an adsorbate by finite differences in the DFT code, 3 runs (95 atoms): 580 to 790 s each on 16 vCPUs (AMD EPYC)."]}